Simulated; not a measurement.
{"formula": "C11H14ClNOS", "space_group": "P2_1", "property": "spin–orbit splittings at the band edges", "method": {"name": "r²SCAN with spin–orbit coupling", "program": "dft", "known_error": "In our tests on 11 semiconductors with no atom heavier than tellurium, r²SCAN's split-off energies were typically 5% under the measured ones (in Carrier and Wei, arXiv:cond-mat/0403409), while its gaps are usually too narrow, and its spin splittings have had only one test against measurement (Sakano et al., arXiv:1205.3005)."}, "notes": ["The bands, and so the gap, were made self-consistent with spin–orbit coupling, with no atom moved.", "Coordinates of k are in the reciprocal axes of the conventional cell.", "The remaining notes are on the crystal's structure and ground state.", "In a crystal of molecules, the gap in r²SCAN+rVV10 was typically 35 to 45% narrower than by G₀W₀ in our tests."], "structure": {"cell": {"a": 5.308, "b": 9.87, "c": 11.183, "beta": 101.49}, "sites": [["C", "2a", 0.0371, -0.02, 0.0736], ["C", "2a", 0.1493, 0.9229, 0.3993], ["C", "2a", 0.1629, 0.1814, 0.3976], ["C", "2a", 0.2045, 0.5, 0.0123], ["C", "2a", 0.3075, 0.0493, 0.391], ["C", "2a", 0.3399, 0.0367, 0.8205], ["C", "2a", 0.2985, 0.3979, 0.096], ["C", "2a", 0.3438, 0.6209, 0.014], ["C", "2a", 0.43, 0.1403, 0.9023], ["C", "2a", 0.4722, 0.9152, 0.8207], ["C", "2a", 0.4439, 0.547, 0.5135], ["H", "2a", -0.0254, 0.1799, 0.3371], ["H", "2a", 0.0342, 0.424, 0.6653], ["H", "2a", 0.1423, 0.8855, 0.0674], ["H", "2a", 0.1112, 0.9161, 0.4917], ["H", "2a", 0.1389, 0.1968, 0.4915], ["H", "2a", 0.2565, 0.8329, 0.3823], ["H", "2a", 0.1916, 0.3042, 0.0969], ["H", "2a", 0.2698, 0.2682, 0.3726], ["H", "2a", 0.2717, 0.6997, 0.9486], ["H", "2a", 0.3266, 0.2351, 0.8977], ["H", "2a", 0.3979, 0.8359, 0.7564], ["H", "2a", 0.3236, 0.635, 0.5215], ["H", "2a", 0.3334, 0.4554, 0.5211], ["H", "2a", 0.508, 0.0492, 0.5772], ["O", "2a", 0.5159, 0.9064, 0.2284], ["N", "2a", 0.1252, 0.0699, 0.154], ["S", "2a", 0.4163, 0.045, 0.2419], ["Cl", "2a", 0.0566, 0.0613, 0.7152]], "relaxed_in": "r²SCAN+rVV10", "starting_structure": "a measured one from the Crystallography Open Database"}, "values": {"r²SCAN_gap_without_the_coupling_eV": 2.68, "r²SCAN_gap_with_the_coupling_eV": 2.68, "valence_top_at": "zone-boundary point k = (0, 0, 0.5)", "conduction_bottom_at": "zone-boundary point k = (0.5, 0, −0.5)", "valence_spin_splitting_meV": 0, "valence_spin_splitting_coefficient_α_eV_Å": "under 0.05", "conduction_spin_splitting_meV": 0, "conduction_spin_splitting_coefficient_α_eV_Å": "under 0.05"}, "ground_state": {"method": "r²SCAN+rVV10", "program": "dft", "energy_above_hull_meV_per_atom": 220, "magnetic_order": "none"}, "notes_on_the_results": {"notes": ["Without the coupling, neither edge is a threefold level that lies clear of the other bands, so no split-off energy is given.", "Spins at the valence edge: the band's two branches lie within 1 meV of each other. Near the zone-boundary point k = (0, 0, 0.5) they have no splitting that is linear in k, or one with a coefficient under 0.05 eV Å.", "Spins at the conduction edge: the band's two branches lie within 1 meV of each other. Near the zone-boundary point k = (0.5, 0, −0.5) they have no splitting that is linear in k, or one with a coefficient under 0.05 eV Å.", "The remaining notes are on the crystal's structure and ground state.", "Its volume ends 10% smaller than in the measured structure from which it began. The calculation leaves out thermal and zero-point expansion."]}, "run_times": {"this_property": ["r²SCAN single point, 2 runs (58 atoms): 9 s (20 k-points) and 16 s (72 k-points) on 16 vCPUs.", "r²SCAN single point with band energies, 2 runs (58 atoms, 20 k-points): 12 s (bands at 10 k-points) and 26 s (bands at 55 k-points) on 16 vCPUs (AMD EPYC).", "r²SCAN+SOC single point with band energies (58 atoms, 20 k-points, with a search for the band edges over many further k-points): 1.9 min on 16 vCPUs (AMD EPYC).", "Together these used 46 vCPU-minutes."]}}